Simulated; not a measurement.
{"formula": "(PCl4)(Cl3)", "space_group": "P-42_1m", "property": "refractive index and optical absorption", "method": {"name": "r²SCAN+rVV10 by independent particles, moved to HSE06's gap, without excitons, local fields, phonons or spin–orbit coupling", "program": "dft", "known_error": "In our tests on three crystals of molecules or rare-gas atoms the refractive index was 6 to 9% too high, partly because their relaxed cells are denser than the measured ones."}, "notes": ["Local fields, which are strong in a molecule or a molecular ion, would lower the index most along its bonds, and can halve the birefringence.", "The onsets rest on HSE06's gap, which is too narrow in such crystals, and leave out excitons, which lower a real edge and so take back much of that error, or reverse it. In our two tests, that gap lay 0.3 and 0.4 eV above the measured edge of absorption.", "The remaining notes are on the crystal's structure and ground state.", "DFT overbinds the Cl₃⁻ ion. In our test of the free ion, Cl⁻ and Cl₂ bind by 1.07 eV in CCSD(T), but by 1.50 in r²SCAN and 1.29 in HSE06. So a crystal that holds it can seem more stable than it is, by about that difference for each ion. In our tests on three salts of Br₃⁻ and I₃⁻, which are measured from the solid halogens, r²SCAN and HSE06 differed by under 0.1 eV, against 0.6 to 0.7 for those of F₃⁻.", "In a crystal of molecules, the gap in r²SCAN+rVV10 was typically 35 to 45% narrower than by G₀W₀ in our tests."], "caution": "The crystal's structure or ground state is in some doubt; see the notes after the results.", "structure": {"cell": {"a": 9.095, "c": 5.62}, "sites": [["P", "2a", 0, 0, 0], ["Cl", "2c", 0, 0.5, 0.3371], ["Cl", "4e", 0.1788, 0.6788, 0.3383], ["Cl", "8f", 0.076, 0.8461, 0.7902]], "relaxed_in": "r²SCAN+rVV10", "starting_structure": "a calculated one, made by putting other elements into a structure from the Materials Project or the Crystallography Open Database and relaxing it with the learned potential PET-OMat"}, "values": {"refractive_index_at_long_wavelengths": 1.87, "electronic_permittivity": 3.49, "refractive_index_at_589_nm": 1.94, "refractive_index_at_589_nm_by_polarisation": {"across c": 1.99, "along c": 1.83}, "birefringence_at_long_wavelengths": 0.14, "birefringence_at_589_nm": 0.167, "abbe_number": 16, "onset_of_direct_absorption_at_1_per_μm_eV": 3.92, "onset_above_band_gap_eV": 0.05, "onset_of_direct_absorption_at_10_per_μm_eV": 4.0, "direct_absorption_at_589_nm_per_μm": 0, "efficiency_of_an_ideal_solar_cell_0.5_μm_thick_by_direct_absorption_percent": 0.1}, "ground_state": {"method": "r²SCAN+rVV10", "program": "dft", "energy_above_hull_meV_per_atom": 0, "magnetic_order": "none"}, "notes_on_the_results": {"notes": ["Every transition is moved up by 0.99 eV, which makes the least direct gap 3.92 eV, as in HSE06. The band gap in HSE06 is 3.87 eV, and without phonons nothing is absorbed between the two.", "The transition across r²SCAN+rVV10's least direct gap, at Z, is weak: its Kane energy 2|p|²/m is 0.22 eV, as a mean over polarisations (0.33 across c and 0.00 along c). That is summed over the 2 transitions within about 0.03 eV of the lowest. The first transition at that point whose mean Kane energy is 1 eV or more lies 0.97 eV higher. But absorption is strong just above that gap, so the transition across the least direct gap doesn't describe the edge.", "The polarisations' onsets lie close together: their spread, from where one reaches 1 per μm to where all do, is 0.01 eV.", "Up to 11 eV, the mean ε₂, smoothed by 0.1 eV, has 5 peaks, of which the lowest in energy and the most prominent are 2.1 at 4.2 eV, 18 at 4.9 eV, 2.8 at 8.0 eV and 3.4 at 9.2 eV.", "The remaining notes are on the crystal's structure and ground state.", "The crystal's relaxation moved far from the starting structure."]}, "run_times": {"this_property": ["HSE06 single point with band energies (16 atoms, 36 k-points, bands at 4 k-points): 30 s on 16 vCPUs (Intel Xeon).", "r²SCAN+rVV10 single point with independent-particle optics (16 atoms, 45 k-points, 136 bands, k·p interpolation between the k-points): 2.0 min on 4 vCPUs (Intel Xeon).", "r²SCAN+rVV10 single point with independent-particle optics (16 atoms, 45 k-points, 1 k-point for the optics, 35 empty bands): 79 s on 4 vCPUs (Intel Xeon).", "Together these used 21 vCPU-minutes."]}}